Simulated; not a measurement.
{"formula": "Cr3Fe3GeAs2", "space_group": "P-62m", "property": "electric field gradients and quadrupole couplings", "method": {"name": "r²SCAN", "program": "dft", "known_error": "In our tests on 74 crystals, none a known magnet or with a U, 83 quadrupole couplings lay typically 10% from the measured ones, but small ones can be far off, and in four salts with nearly degenerate d orbitals Fe's Mössbauer splittings were mostly 1.6 to 3 times too large."}, "notes": ["The gradients are for atoms at rest. Vzz is the tensor's principal value of largest size. A coupling is the size of eQVzz/h, for the isotope's tabulated quadrupole moment Q (Stone, IAEA, INDC(NDS)-0833, 2021).", "The gradients are those of the magnetic state, whose order, uneven filling of the orbitals or slight distortion can give a site a gradient or an asymmetry that the structure's symmetry forbids. Where it makes a site's atoms differ, the largest is given. An NQR line leaves out the hyperfine field of that order, which would split it.", "The remaining notes are on the crystal's structure and ground state.", "r²SCAN puts the magnetic metals Cr, Fe and Co too low in energy beside many of their compounds, so one that has been made can seem unstable, most of all where that element is among its competing phases.", "r²SCAN can give a metal moments that are too large, or that the real one lacks, and can choose the wrong order.", "r²SCAN's large moments on Cr made several metals' volumes over 5% too large in our tests."], "caution": "Some of these results are doubtful; see the notes after them.", "values": {"sites": {"Cr": {"Vzz_1e21_V_per_m2": -1.16, "asymmetry": 0.47, "isotope": "53Cr", "quadrupole_coupling_size_MHz": 4.2, "highest_NQR_line_MHz": 2.18}, "Fe": {"Vzz_1e21_V_per_m2": -1.31, "asymmetry": 0.18}, "Ge": {"Vzz_1e21_V_per_m2": -8.47, "asymmetry": 0.0, "isotope": "73Ge", "quadrupole_coupling_size_MHz": 40.1, "highest_NQR_line_MHz": 6.69}, "As": {"Vzz_1e21_V_per_m2": 2.31, "asymmetry": 0.0, "Vzz_axis": "along c", "isotope": "75As", "quadrupole_coupling_size_MHz": 17.3, "highest_NQR_line_MHz": 8.67}}}, "structure": {"cell": {"a": 6.143, "c": 3.919}, "sites": [["Cr", "3f", 0.4227, 0, 0], ["Fe", "3g", 0.7639, 0, 0.5], ["Ge", "1a", 0, 0, 0], ["As", "2d", "1/3", "2/3", 0.5]], "relaxed_in": "r²SCAN", "starting_structure": "a calculated one from the Materials Project"}, "ground_state": {"method": "r²SCAN", "program": "dft", "energy_above_hull_meV_per_atom": 114, "magnetic_order": "ferrimagnetic"}, "notes_on_the_results": {"notes": ["By Löwdin's projections, As's p orbital along the axis of Vzz holds 1.37 electrons, and the two across it 1.34 each on average. These counts move charge from anions to cations, so they compare only between sites with like neighbours, and to about 0.03 electron. In our tests an imbalance of under 0.2 electron followed the gradient poorly.", "At Cr, Fe and Ge, a coarser mesh of k-points may change the gradient by up to a quarter, or by 0.04 × 10²¹ V/m² where it is small."]}, "run_times": {"this_property": ["r²SCAN single point with electric field gradients, 2 runs (9 atoms, spin-polarised): 1.9 min (1,936 k-points) and 2.4 min (4,116 k-points) on 16 vCPUs (Intel Xeon).", "r²SCAN single point (9 atoms, 832 k-points, spin-polarised): 2.7 min on 4 vCPUs (Intel Xeon).", "Together these used 81 vCPU-minutes."]}}